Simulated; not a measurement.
{"formula": "Pd3CuAl4", "space_group": "P4/mmm", "property": "relaxed structure and formation energy", "method": {"name": "r²SCAN", "program": "dft", "known_error": "On alloys and other crystals with few anions or none in our tests, it missed measured formation enthalpies by 0.05 eV per atom and volumes by 1.5% on average. Its competing phases and elements may have used any of our builds. Put on one zero, their energies agreed within 0.13 meV per atom in nine of ten, but about one magnetic run in fifty ended in another state."}, "notes": ["A learned potential took the relaxation's first steps, and DFT finished it. No distortion of lower symmetry was looked for, except any that an order of spins or orbitals brings, so the crystal may be unstable against one.", "The hull is built from a list of measured and predicted phases of these elements, in the same method. Most of those were relaxed by a learned potential and then loosely by DFT, which in a few left the potential's cell as it was.", "In our tests the cohesive energies of 22 transition metals missed by 0.4 eV per atom on average, and a compound carries its elements' errors in proportion.", "The states at the Fermi level are averaged over about 0.1 eV.", "A label such as Pd1 counts that element's sites, in the structure's order.", "The formation energy is relative to fcc Pd (ferromagnetic in r²SCAN, unlike the real metal; the moments lower that metal by about 10 meV per Pd atom), fcc Cu and fcc Al."], "structure": {"cell": {"a": 3.034, "c": 12.077}, "sites": [["Pd", "1a", 0, 0, 0], ["Pd", "2g", 0, 0, 0.2568], ["Cu", "1b", 0, 0, 0.5], ["Al", "2h", 0.5, 0.5, 0.1269], ["Al", "2h", 0.5, 0.5, 0.38]], "relaxed_in": "r²SCAN", "before_relaxation": {"source": "a calculated one from the Alexandria database", "space_group": "P4/mmm", "cell": {"a": 3.074, "c": 12.1}, "sites": [["Pd", "1a", 0, 0, 0], ["Pd", "2g", 0, 0, 0.2568], ["Cu", "1b", 0, 0, 0.5], ["Al", "2h", 0.5, 0.5, 0.1265], ["Al", "2h", 0.5, 0.5, 0.3781]]}}, "values": {"formation_energy_eV_per_atom": -0.731, "energy_above_hull_meV_per_atom": 27, "cohesive_energy_eV_per_atom": 4.55, "band_gap_eV": 0.0, "states_at_fermi_level_per_eV_per_atom": 0.26, "unenhanced_sommerfeld_coefficient_mJ_per_K2_per_mol_of_atoms": 0.62, "density_g_per_cm3": 7.33, "volume_Å3_per_atom": 13.89, "magnetic_order": "none", "dimensions_of_bonding": 3, "is_polar": false, "nearest_neighbours_Å": {"Cu–Al": 2.59, "Pd–Al": 2.61}, "neighbours": {"Pd1": "8 Al at 2.64 Å and 6 Pd (4 at 3.03 and 2 at 3.10 Å)", "Pd2": "8 Al (4 at 2.61 and 4 at 2.66 Å), 1 Cu at 2.94 Å and 5 Pd (4 at 3.03 and 1 at 3.10 Å)", "Cu": "8 Al at 2.59 Å, 2 Pd at 2.94 Å and 4 Cu at 3.03 Å", "Al1": "8 Pd (4 at 2.64 and 4 at 2.66 Å) and 6 Al (4 at 3.03 and 2 at 3.06 Å)", "Al2": "4 Cu at 2.59 Å, 4 Pd at 2.61 Å and 6 Al (1 at 2.90, 4 at 3.03 and 1 at 3.06 Å)"}, "lowest_mixture_of_other_formulas": [{"formula": "PdAl", "space_group": "P2_13", "share_of_atoms": 0.472, "formation_energy_eV_per_atom": -0.926, "structure_is_from": "the Materials Project"}, {"formula": "Pd2Al3", "space_group": "P-3m1", "share_of_atoms": 0.347, "formation_energy_eV_per_atom": -0.804, "structure_is_from": "the Materials Project"}, {"formula": "Cu9Al4", "space_group": "P-43m", "share_of_atoms": 0.181, "formation_energy_eV_per_atom": -0.23, "structure_is_from": "the Materials Project"}], "energy_above_that_mixture_meV_per_atom": 27}, "notes_on_the_results": {"notes": ["Another structure of this formula, one built by analogy with a form of Pd₃PtAl₄, in space group R3, lies 27 meV per atom below the crystal. That structure has a formation energy of −0.758 eV per atom and 14.1 Å³ per atom, and is listed with 8 atoms in its primitive cell. On its own mesh of k-points, that structure's gap is zero in r²SCAN.", "The relaxed crystal is itself among the listed phases, one from Alexandria.", "No lower state came from starting with parallel spins."]}, "run_times": {"relaxation_and_ground_state": ["The learned potential PET-MAD, first guess at the structure, which DFT may not use (8 atoms): 12 s on 4 vCPUs (Intel Xeon).", "r²SCAN single point, 5 runs (8 atoms): from 5 s (256 k-points, light settings) to 10 s (768 k-points) on 4 vCPUs (Intel Xeon), summing to 37 s.", "r²SCAN relaxation (8 atoms, 324 k-points, 5 steps): 10 s on 4 vCPUs (Intel Xeon).", "r²SCAN relaxation (8 atoms, 768 k-points, 6 steps): 7 s on 16 vCPUs (AMD EPYC).", "r²SCAN single point with band energies (8 atoms, 392 k-points, bands at 196 k-points): 26 s on 4 vCPUs (Intel Xeon).", "Together these used 7.5 vCPU-minutes."]}}